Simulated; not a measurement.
{"title": "On fluorinated monoclinic HfO₂(-111), with 18.3 F per nm², BCl₃ hands one Cl to one Hf atom that has 2 already, and leaves with one of the surface's halogen atoms", "sort": "barrier of a ligand exchange", "process": "A model of a step in thermal atomic layer etching. Materials and reagents are varied systematically, so this pair needn't be a known or workable etch.", "equation": "F* + BCl₃ → Cl* + BFCl₂", "notation": "A star marks what is bound to the surface. Each gas is the one written molecule, though some would condense or form dimers, as those of Al and Ga do strongly.", "surface": "fluorinated monoclinic HfO₂(-111), with 18.3 F per nm². The reacting atom is one of the top Hf atoms, chosen for its bonds to F. Before any exchange it has 5 F and 3 O as neighbours, of which 1 F is terminal. Only paths that hand the ligand to that atom were searched. It already carries 2 Cl in place of as many of the surface's F, in the lowest form that a search with the potential and DFT's relaxations found. Before this step the metal atom has already moved 2.8 Å from its site.", "series": [{"series": "On fluorides and fluorinated surfaces, BCl₃ hands one Cl to a metal atom that has 2 already, and leaves with one of the surface's halogen atoms", "what_changes": "the surface", "here": "fluorinated monoclinic HfO₂(-111), with 18.3 F per nm²"}, {"series": "On fluorinated monoclinic HfO₂(-111), with 18.3 F per nm², a reagent hands one Cl to one Hf atom that has 2 already, and leaves with one of the surface's halogen atoms", "what_changes": "the reagent", "here": "BCl₃"}, {"series": "On fluorinated monoclinic HfO₂(-111), with 18.3 F per nm², BCl₃ hands one Cl after another to one Hf atom", "what_changes": "the number that the atom has already", "here": 2}], "method": {"slab": "The slab was cut from the bulk crystal, with 3 trilayers, of which the lowest is held. Some of the top layer's O were each exchanged for two F, at places that were sought with the learned potential PET-MAD and ranked in r²SCAN+rVV10. That layer is an oxyfluoride, with about a quarter of the F below the surface. Its back has the same ending, which is held too. For this record DFT relaxed all but the 48 held atoms of the slab's 132 (Hf₃₆O₄₈Cl₂F₄₆), in a periodic cell of 11.87 by 12.09 Å at 114° (1.31 nm²) that is 27.5 Å high.", "dft": "Plane-wave PAW DFT, with a cutoff of 570 eV (around which the plane waves fade out), the Γ point alone, Gaussian smearing of 0.02 eV and a dipole correction. Each gas is one molecule in a box, at the same cutoff. Structures were converged on r²SCAN+rVV10's own forces, to 0.03 eV/Å unless a doubt says otherwise, by our optimiser, in which a learned potential only chooses the next point. Each energy is then a single point with a search for lower electronic states, magnetic ones included. The values in HSE06-D3(BJ), rev-vdW-DF2, RPBE and ωB97M-V are such single points on r²SCAN+rVV10's structures, and not those methods' own minima or saddles. RPBE has no dispersion term, so can put a state that dispersion binds, as it does a large adsorbed molecule, far too high.", "search": "Paths were searched with the potential PET-MAD (PET-MAD-S 1.6, learned from r²SCAN without spin), with D3(BJ) added. From 48 choices of reacting atoms it relaxed 223 poses with the bonds half made, tried to climb from 30 of them to saddles, and drove the bonds from 20 other starts, and found 42 paths, repeats included. The choices were of these sorts: B goes to a terminal F that isn't bonded to that Hf atom; B goes to a bridging F of the same Hf atom; B goes to a bridging F that isn't bonded to that Hf atom. 7 of the lowest paths were then tried in DFT. The record gives one that runs downhill from the gas if there is one, and otherwise the lowest, preferring those without side reactions. Each saddle has a negative curvature in DFT, and was followed down on both sides. A lower path, or another reaction altogether, may exist. Any barrier between the gas and the path's start wasn't searched for in DFT. Where a path's products lie above its saddle, it was ranked mostly by their energy in the potential. The potential also searched for deeper bound states, from about 30 starts in which the ligand had already passed. In r²SCAN+rVV10, none had a rise to the products over 0.1 eV above the path's largest.", "zero_point_terms": "They are harmonic, from the vibrations of 12 atoms at and around the reacting bonds, with all the others held.", "warnings": "The optimiser's points go through the program's interface for dynamics, which can warn of a trajectory's energy whenever the search jumps to an unrelated structure. A real change of electronic state at a given structure shows against its single point, and is then listed as a doubt."}, "known_errors": ["This sort missed our check against the temperatures at which chlorosilanes begin to exchange Cl for F on fluoride powders, which tests only an order. Over 14 cases, the path's highest point over the free reagent in r²SCAN+rVV10 put 16 of 22 like pairs (73%) in the measured order, where the mark was 75% and chance gives 50%. No other reagent or sort of surface was tested. Si(CH₃)₄, which doesn't react, lay above SiCl₄ on 5 of the 5 fluorides that have both values, where the mark was 5 of 6. No single step's measured barrier was found.", "A search with twice the effort and another seed led DFT to a highest saddle or a product over 0.1 eV lower in 8 of 28 repeated cases (by up to 1.19 eV), and to another sort of outcome in 3. On bare oxides alone, it found a lower one in 4 of 7. A finer k-mesh changed 14 cases' energies by 0.003 eV on average (0.4% of their mean size), and by at most 0.01.", "Molecules and crystals passed our check of the changes between like cases, against measured or tabulated enthalpies, which include the vibrations that these energies lack. r²SCAN+rVV10's mean errors, with their shares of the enthalpies' mean size, were 0.17 eV (5%) for 19 sublimations of halides, 0.10 eV (9%) for 13 gaseous dimers and adducts, 0.31 eV (33%) for 9 gas reactions that each exchange two to four F for Cl (half of it from InF₃ alone) and 0.33 eV (35%) for 4 reactions that form gaseous acetylacetonates. In the first two groups its values mostly lie above the enthalpies. On r²SCAN+rVV10's structures the four shares were 4, 8, 50 and 52% in HSE06-D3(BJ); 11, 10, 39 and 46% in rev-vdW-DF2; 43, 42, 41 and 53% in RPBE; 4, 5, 35 and 24% in ωB97M-V.", "Energies are electronic ones, extrapolated to no smearing, with no zero-point, thermal or entropy terms and no spin–orbit coupling. They hold for this slab and coverage, and the slab's size wasn't varied for this case."], "doubts": ["Some of these results are doubtful; see the notes after them."], "reacting_bonds": {"site_and_mechanism": "B goes to a bridging F of the same Hf atom", "bonds_to_form": ["Cl136–Hf112", "B133–F126"], "bonds_to_break": ["B133–Cl136"], "bonds_free_to_break_or_stay": ["F126–Hf107", "F126–Hf112"]}, "outcome": "One saddle was found on the path. The step's largest rise is from the path's end to the products apart.", "values": [{"quantity": "barrier", "definition": "The energy of the saddle less that of the adsorbed complex. The path itself starts 0.17 eV above the latter, and no barrier between those two was calculated.", "eV": {"r²SCAN+rVV10": 0.2, "HSE06-D3(BJ)": 0.2, "rev-vdW-DF2": 0.14, "RPBE": -0.17, "ωB97M-V": 0.22}, "agreement": "The slab's 4 methods with dispersion span 0.08 eV, or 40% of r²SCAN+rVV10's value. RPBE, without dispersion, has the opposite sign to r²SCAN+rVV10.", "zero_point_term_to_add_eV": {"r²SCAN+rVV10": -0.01}}, {"quantity": "saddle's energy from the gas, for a later part of the step", "definition": "The energy of the saddle less that of the reactants apart. It's negative where the saddle lies below the gas's level.", "eV": {"r²SCAN+rVV10": -0.59, "HSE06-D3(BJ)": -0.48, "rev-vdW-DF2": -0.32, "RPBE": 0.97, "ωB97M-V": -0.75}, "agreement": "The slab's 4 methods with dispersion agree on the sign, and span 0.43 eV, or 73% of r²SCAN+rVV10's value. RPBE, without dispersion, has the opposite sign to r²SCAN+rVV10.", "zero_point_term_to_add_eV": {"r²SCAN+rVV10": 0.01}}, {"quantity": "reverse barrier, for a part of the step", "definition": "The energy of the saddle less that of the path's end.", "eV": {"r²SCAN+rVV10": 0.81, "HSE06-D3(BJ)": 0.79, "rev-vdW-DF2": 0.7, "RPBE": 0.54, "ωB97M-V": 0.81}, "agreement": "The slab's 4 methods with dispersion span 0.11 eV, or 14% of r²SCAN+rVV10's value.", "zero_point_term_to_add_eV": {"r²SCAN+rVV10": -0.03}}, {"quantity": "largest rise", "definition": "Each method's own largest rise from one state to a later one, between the reactants and the products, among the states that it calculated. In r²SCAN+rVV10 it's from the path's end to the products apart.", "eV": {"r²SCAN+rVV10": 1.11, "HSE06-D3(BJ)": 1.03, "rev-vdW-DF2": 0.85, "RPBE": 1.14, "ωB97M-V": 1.08}, "agreement": "The slab's 4 methods with dispersion span 0.26 eV, or 23% of r²SCAN+rVV10's value.", "zero_point_term_to_add_eV": {"r²SCAN+rVV10": -0.03}}, {"quantity": "adsorption energy", "definition": "The energy of the adsorbed complex less that of the reactants apart. It's negative where the gas binds. That state is a chemically bound adduct, with B133–F126 formed. Only places near the reacting sites were searched.", "eV": {"r²SCAN+rVV10": -0.8, "HSE06-D3(BJ)": -0.69, "rev-vdW-DF2": -0.47, "RPBE": 1.14, "ωB97M-V": -0.97}, "agreement": "The slab's 4 methods with dispersion agree on the sign, and span 0.50 eV, or 62% of r²SCAN+rVV10's value. RPBE, without dispersion, has the opposite sign to r²SCAN+rVV10.", "zero_point_term_to_add_eV": {"r²SCAN+rVV10": 0.03}}, {"quantity": "reaction energy", "definition": "The energy of the products apart less that of the reactants apart. It's negative where the step releases energy. The surface after was relaxed from this path's end, and may not be in its lowest form.", "eV": {"r²SCAN+rVV10": -0.3, "HSE06-D3(BJ)": -0.24, "rev-vdW-DF2": -0.17, "RPBE": 0.41, "ωB97M-V": -0.48}, "agreement": "The slab's 4 methods with dispersion agree on the sign, and span 0.31 eV, or 103% of r²SCAN+rVV10's value. RPBE, without dispersion, has the opposite sign to r²SCAN+rVV10.", "zero_point_term_to_add_eV": {"r²SCAN+rVV10": 0.02}}, {"quantity": "reaction energy before anything leaves", "definition": "The energy of the path's end less that of the reactants apart.", "eV": {"r²SCAN+rVV10": -1.41, "HSE06-D3(BJ)": -1.27, "rev-vdW-DF2": -1.02, "RPBE": 0.43, "ωB97M-V": -1.57}, "agreement": "The slab's 4 methods with dispersion agree on the sign, and span 0.55 eV, or 39% of r²SCAN+rVV10's value. RPBE, without dispersion, has the opposite sign to r²SCAN+rVV10.", "zero_point_term_to_add_eV": {"r²SCAN+rVV10": 0.05}}, {"quantity": "desorption energy of what leaves", "definition": "The energy of the products apart less that of the path's end. It includes the surface's relaxation afterwards, and no barrier to it was searched for.", "eV": {"r²SCAN+rVV10": 1.11, "HSE06-D3(BJ)": 1.03, "rev-vdW-DF2": 0.85, "RPBE": -0.02, "ωB97M-V": 1.08}, "agreement": "The slab's 4 methods with dispersion agree on the sign, and span 0.26 eV, or 23% of r²SCAN+rVV10's value.", "zero_point_term_to_add_eV": {"r²SCAN+rVV10": -0.03}}, {"quantity": "reaction energy once the surface has settled", "definition": "The same equation's energy, with the surface after in the lowest form that a separate search found for the ligand on that atom. It was relaxed by DFT, at a cutoff of 570 eV throughout, and no path to it was calculated. This record's doubts don't cover that form.", "eV": {"r²SCAN+rVV10": -0.42, "rev-vdW-DF2": -0.39, "RPBE": -0.23, "HSE06-D3(BJ)": -0.5, "ωB97M-V": -0.46}, "agreement": "The slab's 4 methods with dispersion agree on the sign, and span 0.11 eV, or 26% of r²SCAN+rVV10's value. RPBE, without dispersion, has the same sign as r²SCAN+rVV10."}], "rate_constants": {"about": "log₁₀ of rates in s⁻¹ over one saddle at one site, by harmonic transition-state theory. Each takes its method's energies, and r²SCAN+rVV10's quantum vibrations of the atoms that the zero-point terms cover, with those under 50 cm⁻¹ raised to that. The spread is that of the methods with dispersion. It isn't the whole error, since tunnelling, other paths, anharmonic motion and the other atoms' entropy are left out. None is given where a barrier is too low for the theory, or from a molecule that the method binds by under 3kT. They haven't been checked against measurements, and aren't rates of growth or etching.", "tables": [{"of": "From the gas over the saddle. It's for a free site and an ideal gas at 1 Torr, and holds while adsorbed molecules mostly desorb again. None is given where they would mostly fill the site. The products lie above this saddle, so the whole step can be far slower. That saddle is only a later part's, and an earlier one may lie higher.", "rates": [{"celsius": 150, "log10_per_second": {"r²SCAN+rVV10": null, "HSE06-D3(BJ)": null, "rev-vdW-DF2": 3.9, "RPBE": -11.4, "ωB97M-V": null}}, {"celsius": 250, "log10_per_second": {"r²SCAN+rVV10": null, "HSE06-D3(BJ)": null, "rev-vdW-DF2": 3.4, "RPBE": -9.1, "ωB97M-V": null}}, {"celsius": 350, "log10_per_second": {"r²SCAN+rVV10": null, "HSE06-D3(BJ)": 4.3, "rev-vdW-DF2": 3.0, "RPBE": -7.4, "ωB97M-V": null}}]}, {"of": "From the adsorbed complex over the saddle. The molecule can desorb instead, so this doesn't rank gases by how readily they react. The products lie above this saddle, so the whole step can be far slower. That saddle is only a later part's, and an earlier one may lie higher.", "rates": [{"celsius": 150, "log10_per_second": {"r²SCAN+rVV10": 10.7, "HSE06-D3(BJ)": 10.7, "rev-vdW-DF2": 11.4, "RPBE": null, "ωB97M-V": 10.5}, "spread_in_decades": 0.9}, {"celsius": 250, "log10_per_second": {"r²SCAN+rVV10": 11.1, "HSE06-D3(BJ)": 11.2, "rev-vdW-DF2": 11.7, "RPBE": null, "ωB97M-V": 11.0}, "spread_in_decades": 0.7}, {"celsius": 350, "log10_per_second": {"r²SCAN+rVV10": 11.5, "HSE06-D3(BJ)": 11.5, "rev-vdW-DF2": 11.9, "RPBE": null, "ωB97M-V": 11.4}, "spread_in_decades": 0.5}]}, {"of": "Backwards from the path's end over the saddle. The molecule can desorb instead, so this doesn't rank gases by how readily they react. That saddle is only a later part's, and an earlier one may lie higher.", "rates": [{"celsius": 150, "log10_per_second": {"r²SCAN+rVV10": 3.9, "HSE06-D3(BJ)": 4.2, "rev-vdW-DF2": 5.3, "RPBE": null, "ωB97M-V": 3.9}, "spread_in_decades": 1.4}, {"celsius": 250, "log10_per_second": {"r²SCAN+rVV10": 5.8, "HSE06-D3(BJ)": 6.0, "rev-vdW-DF2": 6.9, "RPBE": null, "ωB97M-V": 5.8}, "spread_in_decades": 1.1}, {"celsius": 350, "log10_per_second": {"r²SCAN+rVV10": 7.0, "HSE06-D3(BJ)": 7.2, "rev-vdW-DF2": 8.0, "RPBE": null, "ωB97M-V": 7.0}, "spread_in_decades": 1.0}]}]}, "states": {"about": "All of these are r²SCAN+rVV10's, unless a key names another method. An atom's number is its place in the cell, and a bonded neighbour is any atom within about 1.3 times the sum of the covalent radii, which at a saddle can be a mere contact. Energies count from the surface before the step, with any arriving gas far away. An imaginary wavenumber is from DFT's curvature along a direction that the optimiser's model gave, so its size is a lower limit. Stiff vibrations are the harmonic ones above 1300 cm⁻¹, of the atoms around the reacting bonds alone. A slab's gap and edges are those of the whole thin slab at its k-points, surface states and underside included, so they aren't the material's own. Where a molecule has no bound empty level, its LUMO is a state of its box. The dipole is the whole cell's, and is positive where its positive end is on top.", "in_order": [{"state": "the surface before the step", "is": "a minimum", "lengths_Å": {"F126–Hf107": 2.11, "F126–Hf112": 2.17}, "bonded_neighbours_Å": {"Hf107": "O109 2.03, O89 2.08, O91 2.15, O79 2.18, F126 2.11, F121 2.15, F100 2.20, F95 2.26", "Hf112": "F124 2.06, F121 2.10, F126 2.17, O109 2.21, Cl132 2.31, Cl131 2.31", "F126": "Hf107 2.11, Hf112 2.17"}, "bader_charges_e": {"Hf107": 2.79, "Hf112": 2.65, "F126": -0.76}, "gap_eV": {"r²SCAN+rVV10": 4.09, "HSE06-D3(BJ)": 5.01}, "band_edges_from_the_vacuum_eV": {"r²SCAN+rVV10": {"highest_filled": -8.73, "lowest_empty": -4.64}, "HSE06-D3(BJ)": {"highest_filled": -9.36, "lowest_empty": -4.34}}, "dipole_e_Å": -0.09}, {"state": "the arriving gas", "is": "a molecule of BCl₃", "lengths_Å": {"B133–Cl136": 1.74}, "bonded_neighbours_Å": {"B133": "Cl134 1.74, Cl135 1.74, Cl136 1.74", "Cl136": "B133 1.74"}, "bader_charges_e": {"B133": 2.12, "Cl136": -0.71}, "homo_lumo_gap_eV": {"r²SCAN+rVV10": 5.6, "HSE06-D3(BJ)": 6.52}}, {"state": "the adsorbed complex", "is": "a minimum off the path, the lowest that was found with the gas whole, which may lie at another site", "energy_eV": -0.8, "lengths_Å": {"B133–Cl136": 1.95, "B133–F126": 1.42, "Cl136–Hf112": 2.68}, "bonded_neighbours_Å": {"Hf112": "F101 2.09, F124 2.15, O109 2.17, Cl131 2.31, Cl132 2.31, Cl136 2.68", "F126": "B133 1.42, Hf107 2.44", "B133": "F126 1.42, Cl135 1.77, Cl134 1.90, Cl136 1.95", "Cl136": "B133 1.95, Hf112 2.68"}, "bader_charges_e": {"Hf112": 2.63, "F126": -0.88, "B133": 2.17, "Cl136": -0.65, "sum over the atoms from the gas": 0.17}, "gap_eV": {"r²SCAN+rVV10": 4.12, "HSE06-D3(BJ)": 5.12}, "dipole_e_Å": 0.16, "other_bonds_since_the_reactants": "F101–Hf112, Hf106–F130 and Hf114–Cl134 formed, and Hf112–F121 parted"}, {"state": "the path's start", "is": "a minimum", "energy_eV": -0.63, "lengths_Å": {"Cl136–Hf112": 2.55, "B133–F126": 1.45, "B133–Cl136": 2.04, "F126–Hf107": 2.2, "F126–Hf112": 3.62}, "other_bonds_since_the_reactants": "Hf98–F121, F101–Hf112 and Hf106–F130 formed, and Hf112–F121 parted"}, {"state": "the saddle", "is": "a saddle", "energy_eV": -0.59, "lengths_Å": {"Cl136–Hf112": 2.45, "B133–F126": 1.4, "B133–Cl136": 2.37, "F126–Hf107": 2.26, "F126–Hf112": 3.66}, "angles_deg": {"B133–Cl136–Hf112": 111, "F126–Hf112–Cl136": 49, "Cl136–B133–F126": 91, "Hf107–F126–B133": 157, "Hf112–F126–B133": 92}, "imaginary_wavenumber_per_cm": 118, "bonded_neighbours_Å": {"Hf107": "O89 2.00, O109 2.05, O91 2.20, O79 2.29, F121 2.03, F126 2.26, F100 2.29, F95 2.46", "Hf112": "F124 2.13, F101 2.14, O109 2.27, Cl131 2.31, Cl132 2.31, Cl136 2.45", "F126": "B133 1.40, Hf107 2.26", "B133": "F126 1.40, Cl134 1.73, Cl135 1.77", "Cl136": "Hf112 2.45"}, "bader_charges_e": {"Hf107": 2.79, "Hf112": 2.6, "F126": -0.87, "B133": 2.2, "Cl136": -0.6}, "gap_eV": {"r²SCAN+rVV10": 4.13, "HSE06-D3(BJ)": 5.08}, "dipole_e_Å": 0.19, "other_bonds_since_the_reactants": "Hf98–F121, F101–Hf112 and Hf106–F130 formed, and Hf112–F121 parted"}, {"state": "the path's end", "is": "a minimum", "energy_eV": -1.41, "lengths_Å": {"Cl136–Hf112": 2.32, "B133–F126": 1.43, "B133–Cl136": 3.72, "F126–Hf107": 2.27, "F126–Hf112": 3.89}, "bonded_neighbours_Å": {"Hf107": "O89 2.00, O109 2.01, O91 2.19, O79 2.32, F121 2.04, F126 2.27, F100 2.38, F95 2.43", "Hf112": "F124 2.15, F101 2.20, Cl131 2.32, Cl132 2.32, Cl136 2.32, O109 2.34", "F126": "B133 1.43, Hf107 2.27", "B133": "F126 1.43, F123 1.47, Cl134 1.75, Cl135 1.91", "Cl136": "Hf112 2.32"}, "bader_charges_e": {"Hf107": 2.78, "Hf112": 2.57, "F126": -0.85, "B133": 2.31, "Cl136": -0.61}, "gap_eV": {"r²SCAN+rVV10": 3.72, "HSE06-D3(BJ)": 4.65}, "dipole_e_Å": 0.05, "other_bonds_since_the_reactants": "Hf98–F121, F101–Hf112, Hf106–F130, Hf114–Cl135 and F123–B133 formed, and Hf112–F121 parted"}, {"state": "the surface after the step", "is": "a minimum", "lengths_Å": {"Cl136–Hf112": 2.53}, "bonded_neighbours_Å": {"Hf107": "O89 2.01, O109 2.03, O91 2.21, O79 2.29, F121 2.02, F100 2.24, F95 2.55, Cl136 2.76", "Hf112": "F101 2.13, F124 2.14, O109 2.19, Cl131 2.31, Cl132 2.31, Cl136 2.53", "Cl136": "Hf112 2.53, Hf107 2.76"}, "bader_charges_e": {"Hf107": 2.75, "Hf112": 2.61, "Cl136": -0.66}, "gap_eV": {"r²SCAN+rVV10": 4.19, "HSE06-D3(BJ)": 5.15}, "band_edges_from_the_vacuum_eV": {"r²SCAN+rVV10": {"highest_filled": -8.53, "lowest_empty": -4.34}, "HSE06-D3(BJ)": {"highest_filled": -9.15, "lowest_empty": -4.01}}, "dipole_e_Å": 0.18, "other_bonds_since_the_reactants": "Hf98–F121, F101–Hf112, Hf106–F130 and Hf107–Cl136 formed, and Hf112–F121 parted"}, {"state": "the leaving gas", "is": "a molecule of BCl₂F", "lengths_Å": {"B133–F126": 1.31}, "stiff_vibrations_per_cm": [1323], "bonded_neighbours_Å": {"F126": "B133 1.31", "B133": "F126 1.31, Cl134 1.74, Cl135 1.74"}, "bader_charges_e": {"F126": -0.84, "B133": 2.27}, "homo_lumo_gap_eV": {"r²SCAN+rVV10": 6.59, "HSE06-D3(BJ)": 7.53}}]}, "structures": {"about": "Positions in Å of the reacting groups and the atoms that hold them, with the vacuum along +z. The minima and saddles are r²SCAN+rVV10's. The slab is periodic in its plane, so two bonded atoms may be printed a cell apart.", "the path's start": "F101 0.46 2.10 15.92; Hf107 -4.05 2.12 14.54; O109 -2.25 1.51 15.32; Hf112 -1.12 1.65 17.23; Hf114 -7.57 -0.34 14.91; F123 -6.83 3.25 16.41; F124 -0.97 -0.35 16.52; F126 -4.66 1.40 16.52; Cl131 -1.61 3.84 17.74; Cl132 0.38 1.10 18.90; B133 -4.84 1.40 17.96; Cl134 -4.92 2.98 18.73; Cl135 -6.17 0.24 18.33; Cl136 -3.06 0.56 18.48", "the saddle": "F101 0.46 2.10 15.90; Hf107 -4.04 2.13 14.54; O109 -2.26 1.51 15.34; Hf112 -1.10 1.62 17.28; Hf114 -7.58 -0.34 14.89; F123 -6.84 3.24 16.42; F124 -0.93 -0.36 16.51; F126 -4.69 1.42 16.59; Cl131 -1.57 3.84 17.72; Cl132 0.56 1.16 18.82; B133 -5.02 1.53 17.95; Cl134 -4.94 3.06 18.74; Cl135 -6.23 0.33 18.41; Cl136 -2.93 0.59 18.55", "the path's end": "F101 0.44 2.10 15.85; Hf107 -4.02 2.12 14.55; O109 -2.28 1.49 15.35; Hf112 -1.08 1.59 17.36; Hf114 -7.60 -0.38 14.97; F123 -6.66 3.01 16.51; F124 -0.88 -0.36 16.47; F126 -4.89 1.52 16.57; Cl131 -1.52 3.84 17.70; Cl132 0.74 1.22 18.75; B133 -5.98 2.00 17.35; Cl134 -5.58 2.68 18.91; Cl135 -7.20 0.53 17.48; Cl136 -2.78 0.62 18.62"}, "notes_on_the_results": {"doubts": ["By the path's start, Hf106–F130 formed too. The equation doesn't show that, and the energies include it.", "The bond B133–F126 is already made at the path's start, so the reagent is chemically bound there. No saddle was located for that bond's forming, and in like steps that saddle is often the higher one.", "At the path's start F130 has already moved 1.8 Å, and bonded to a new metal atom. That move's saddle wasn't sought, and may be the higher one.", "This path leaves the surface 0.12 eV above its lowest form, so its reaction energy, and any rise to its products, overstate what the exchange has to cost."]}, "run_times": ["search for low forms with the learned potential PET-MAD and D3(BJ), 3 runs (132 atoms): 1,632 to 2,931 s each on 16 vCPUs (AMD EPYC).", "r²SCAN+rVV10 relaxation, with the learned potential PET-MAD choosing the steps, 14 runs (132 to 136 atoms): 49 to 250 s each on 16 vCPUs (AMD EPYC, Intel Xeon).", "r²SCAN+rVV10 single point, with a search for lower electronic states, 17 runs (132 to 136 atoms): 130 to 451 s each on 16 vCPUs (AMD EPYC, Intel Xeon).", "search for a molecule's low forms with the learned potential OrbMol-v2, 2 runs (4 atoms): 10 to 11 s each on 8 vCPUs (AMD EPYC).", "search for the step's paths with the learned potential PET-MAD and D3(BJ) (136 atoms): 4,443 s on 16 vCPUs (AMD EPYC).", "r²SCAN+rVV10 relaxation of a molecule in the DFT code, with the learned potential PET-MAD choosing the steps, 3 runs (4 atoms): 17 to 28 s each on 8 vCPUs (AMD EPYC, Intel Xeon).", "r²SCAN+rVV10 single point of a molecule in the DFT code, with a search for lower electronic states, 5 runs (4 atoms): 17 to 91 s each on 8 vCPUs (AMD EPYC, Intel Xeon).", "r²SCAN+rVV10 search for saddles and their ends in the DFT code, with the learned potential PET-MAD choosing the steps (136 atoms): 1,538 s on 16 vCPUs (AMD EPYC).", "rev-vdW-DF2 single point of a molecule in the DFT code, with a search for lower electronic states, 4 runs (4 atoms): 12 to 36 s each on 8 vCPUs (AMD EPYC).", "RPBE single point of a molecule in the DFT code, with a search for lower electronic states, 4 runs (4 atoms): 7 to 18 s each on 8 vCPUs (AMD EPYC).", "HSE06-D3(BJ) single point of a molecule in the DFT code, with a search for lower electronic states, 4 runs (4 atoms): 13 to 36 s each on 8 vCPUs (AMD EPYC).", "ωB97M-V single point of a molecule in the DFT code, with a search for lower electronic states, 4 runs (4 atoms): 33 to 93 s each on 8 vCPUs (AMD EPYC).", "rev-vdW-DF2 single point, with a search for lower electronic states, 4 runs (132 atoms): 74 to 126 s each on 16 vCPUs (AMD EPYC, Intel Xeon).", "RPBE single point, with a search for lower electronic states, 4 runs (132 atoms): 55 to 87 s each on 16 vCPUs (AMD EPYC, Intel Xeon).", "HSE06-D3(BJ) single point, with a search for lower electronic states (132 atoms): 779 s on 16 vCPUs (AMD EPYC).", "ωB97M-V single point, with a search for lower electronic states (132 atoms): 4,809 s on 16 vCPUs (Intel Xeon).", "rev-vdW-DF2 single points on 4 structures in the DFT code, with a search for lower electronic states (136 atoms): 535 s on 16 vCPUs (Intel Xeon).", "RPBE single points on 4 structures in the DFT code, with a search for lower electronic states (136 atoms): 310 s on 16 vCPUs (Intel Xeon).", "HSE06-D3(BJ) single points on 4 structures in the DFT code, with a search for lower electronic states (136 atoms): 4,254 s on 16 vCPUs (Intel Xeon).", "ωB97M-V single points on 4 structures in the DFT code, with a search for lower electronic states (136 atoms): 11,070 s on 16 vCPUs (AMD EPYC).", "r²SCAN+rVV10 force constants by finite differences in the DFT code, 5 runs (132 to 136 atoms): 998 to 2,020 s each on 16 vCPUs (AMD EPYC, Intel Xeon).", "r²SCAN+rVV10 force constants by finite differences in the DFT code, 2 runs (4 atoms): 57 to 60 s each on 8 vCPUs (AMD EPYC).", "search for bound states with the learned potential PET-MAD and D3(BJ) (136 atoms): 343 s on 16 vCPUs (Intel Xeon).", "HSE06-D3(BJ) single point, with a search for lower electronic states, 2 runs (132 atoms): 24 s each on one H200.", "ωB97M-V single point, with a search for lower electronic states, 3 runs (132 atoms): 54 to 68 s each on one H200.", "HSE06-D3(BJ) single point, with a search for lower electronic states (132 atoms): 28 s on one H100.", "r²SCAN+rVV10 relaxation of a molecule in the DFT code, with the learned potential OrbMol-v2 choosing the steps, 2 runs (4 atoms): 14 to 22 s each on 16 vCPUs (AMD EPYC)."]}